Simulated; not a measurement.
{"formula": "AgGaO2", "space_group": "R-3m", "property": "relaxed structure and ground state", "method": {"name": "AM05", "program": "VASP 6.6.1", "in_general": "The crystal is relaxed with density functional theory in VASP, a plane-wave PAW code, using AM05, a GGA functional, with spin. DFT starts from a learned potential's guess (PET-MAD or PET-OMat) where that lies near the starting structure, and from the starting structure too where the guess goes far. A few collinear magnetic orders are tried wherever a moment survives, and the relaxation keeps the starting symmetry unless such an order lowers it. All this is at 0 K, for perfectly ordered crystals, without zero-point energy, spin–orbit coupling, a Hubbard U or long-range dispersion forces. VASP gives the energies, forces and stresses, and our own optimiser moves the atoms and the cell, with the stress corrected for the finite cutoff."}, "values": {"volume_Å3_per_atom": 11.98, "density_g_per_cm3": 7.27, "band_gap_eV": 0.68, "least_direct_gap_eV": 1.87, "magnetic_order": "none"}, "structure": {"cell": {"a": 2.992, "c": 18.54}, "sites": [["Ag", "3a", 0, 0, 0], ["Ga", "3b", 0, 0, 0.5], ["O", "6c", 0, 0, 0.1124]], "relaxed_in": "AM05", "starting_structure": "a calculated one from the Open Quantum Materials Database", "before_relaxation": {"space_group": "R-3m", "cell": {"a": 2.991, "c": 18.741}, "sites": [["Ag", "3a", 0, 0, 0], ["Ga", "3b", 0, 0, 0.5], ["O", "6c", 0, 0, 0.1125]]}}, "notes_on_the_results": {"notes": ["Relaxed AgGaO₂: space group R-3m, 4 atoms in the primitive cell, 11.98 Å³ per atom, 7.27 g/cm³", "Neighbours: Ag has 2 O at 2.08 Å (180° apart) and 6 Ag at 2.99 Å. Ga has 6 O at 2.00 Å [GaO₆ octahedron, angles 83 to 97°]. O has 3 Ga at 2.00 Å and 1 Ag at 2.08 Å. The shortest Ga–Ga distance is 2.99 Å and Ag–Ga 3.54 Å.", "Elemental O couldn't be calculated in AM05, so there is no formation energy.", "Magnetism: no moments. No lower state came from starting with parallel or opposed spins.", "Band gap (AM05): 0.68 eV, indirect, from the zone-boundary point k = (0, 0.5, 1) to Γ. The least direct gap is 1.87 eV, at Γ. Here k is in the reciprocal axes of the conventional cell."]}, "run_times": {"this_calculation": ["VASP, AM05 single point, 4 runs: from 14 s (4 atoms, 256 k-points, light settings) to 40 s (8 atoms, 128 k-points, spin-polarised, light settings) on 16 vCPUs, summing to 89 s.", "The learned potential PET-OMat, finite-difference Hessian to precondition DFT's relaxation (4 atoms): 13 s on 4 vCPUs (AMD EPYC).", "VASP, AM05 relaxation (4 atoms, 256 k-points, 3 steps): 43 s on 16 vCPUs (AMD EPYC).", "VASP, AM05 single point with band energies (4 atoms, 400 k-points, bands at 277 k-points): 38 s on 16 vCPUs (AMD EPYC).", "Together these used 46 vCPU-minutes."]}}